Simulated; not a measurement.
{"formula": "KNaMnSi4O10", "space_group": "P-1", "property": "electronic permittivity and Born charges", "method": {"name": "HSE06 perturbation theory, with the ions held, on the structure from r²SCAN+U (U = 1.7 eV on Mn), in its magnetic order", "program": "dft", "known_error": "In our tests of HSE06 on 15 magnetic insulators, beside four in which it gave no value or didn't finish, the electronic permittivity was typically 6% from the measured one, and no crystal's mean error was much over 10%, except in two compounds of Eu, whose values were 20 and 51% too high."}, "notes": ["The indices and the reflectance, at normal incidence, hold well below the gap and above the vibrations, and the polarisability is by Clausius and Mossotti's relation. A single permittivity is a mean over directions, and the single index and the reflectance follow from the mean electronic permittivity. The principal indices are listed lowest first, and the birefringence is their spread.", "Tensors have x along a and y in the plane of a and b, and a Born tensor is that of the atom at its site's listed position, with a row for each direction of the field. An element's sites are numbered in the structure's order.", "The structure's stability wasn't tested in HSE06.", "The remaining notes are on the crystal's structure and ground state.", "In our tests on oxides of divalent Mn or Ni, the gap in r²SCAN with a U was mostly too narrow, by up to 1.8 eV.", "r²SCAN+U can choose the wrong magnetic order, or give one to a crystal that really has none."], "values": {"electronic_permittivity": 2.37, "refractive_index": 1.54, "principal_refractive_indices": [1.529, 1.543, 1.549], "birefringence": 0.02, "reflectance_below_the_gap": 0.045, "electronic_polarisability_Å3_per_formula_unit": 17.8, "electronic_permittivity_tensor": [[2.38, -0.02, 0], [-0.02, 2.35, 0.01], [0, 0.01, 2.38]], "born_charges_e": [{"site": "K", "mean": 1.21, "tensor": [[1.14, 0.03, -0.03], [0.01, 1.26, 0.04], [-0.03, 0, 1.23]]}, {"site": "Na", "mean": 1.1, "tensor": [[1.19, 0.02, 0.02], [0.06, 1.02, -0.02], [0.01, -0.01, 1.08]]}, {"site": "Mn", "mean": 2.17, "tensor": [[2.28, -0.02, -0.05], [-0.22, 1.77, -0.16], [0, -0.08, 2.46]]}, {"site": "Si1", "mean": 3.13, "tensor": [[3.38, 0.06, 0.39], [0.18, 3.06, 0.16], [0.15, 0.25, 2.95]]}, {"site": "Si2", "mean": 3.06, "tensor": [[2.99, -0.19, -0.04], [-0.12, 2.86, 0.1], [-0.05, -0.26, 3.33]]}, {"site": "Si3", "mean": 3.1, "tensor": [[3.39, -0.25, -0.16], [-0.07, 3.09, 0.17], [-0.18, 0.38, 2.81]]}, {"site": "Si4", "mean": 3.25, "tensor": [[2.98, -0.19, -0.01], [-0.1, 3.55, -0.08], [0.14, -0.12, 3.2]]}, {"site": "O1", "mean": -1.63, "tensor": [[-1.58, -0.04, -0.35], [-0.07, -1.17, -0.3], [-0.28, -0.3, -2.13]]}, {"site": "O2", "mean": -1.73, "tensor": [[-2.81, 0.01, -0.02], [-0.06, -1.12, -0.21], [-0.01, -0.2, -1.25]]}, {"site": "O3", "mean": -1.73, "tensor": [[-2.03, 0.7, -0.42], [0.53, -1.65, 0.37], [-0.33, 0.42, -1.5]]}, {"site": "O4", "mean": -1.61, "tensor": [[-1.5, 0.1, 0.32], [0.13, -1.54, -0.3], [0.32, -0.19, -1.8]]}, {"site": "O5", "mean": -1.76, "tensor": [[-1.91, -0.84, -0.2], [-0.79, -2.22, -0.25], [-0.24, -0.33, -1.15]]}, {"site": "O6", "mean": -1.81, "tensor": [[-1.07, 0.05, -0.13], [0.02, -1.31, 0.16], [-0.14, 0.25, -3.05]]}, {"site": "O7", "mean": -1.74, "tensor": [[-1.83, 0.88, 0.26], [0.75, -2.24, -0.16], [0.26, -0.23, -1.15]]}, {"site": "O8", "mean": -1.66, "tensor": [[-1.45, 0.25, -0.22], [0.31, -1.96, 0.48], [-0.27, 0.48, -1.58]]}, {"site": "O9", "mean": -1.66, "tensor": [[-1.75, -0.55, 0.4], [-0.51, -1.68, 0.28], [0.37, 0.32, -1.56]]}, {"site": "O10", "mean": -1.69, "tensor": [[-1.44, -0.03, 0.27], [-0.06, -1.74, -0.29], [0.27, -0.39, -1.88]]}]}, "measured": ["Measured: refractive index 1.557 (manaksite, greatest principal value, white light).", "Measured: refractive index 1.551 (at 589 nm, middle principal value)."], "structure": {"cell": {"a": 7, "b": 8.171, "c": 9.989, "alpha": 105.76, "beta": 99.28, "gamma": 114.69}, "sites": [["K", "2i", 0.1652, 0.2982, 0.491], ["Na", "2i", 0.1604, 0.6257, 0.9105], ["Mn", "2i", 0.3399, 0.3936, 0.0912], ["Si", "2i", 0.0633, 0.8619, 0.2323], ["Si", "2i", 0.2929, 0.677, 0.3695], ["Si", "2i", 0.3686, 0.1347, 0.7684], ["Si", "2i", 0.4622, 0.796, 0.7127], ["O", "2i", 0.0341, 0.2859, 0.9327], ["O", "2i", 0.109, 0.0753, 0.7065], ["O", "2i", 0.1258, 0.7661, 0.3452], ["O", "2i", 0.1939, 0.4619, 0.2561], ["O", "2i", 0.2775, 0.0712, 0.2678], ["O", "2i", 0.328, 0.6838, 0.5367], ["O", "2i", 0.3688, 0.941, 0.784], ["O", "2i", 0.4205, 0.6352, 0.7806], ["O", "2i", 0.4653, 0.1725, 0.6346], ["O", "2i", 0.4996, 0.3216, 0.9167]], "relaxed_in": "r²SCAN+U (U = 1.7 eV on Mn)", "starting_structure": "a measured one from the Crystallography Open Database"}, "ground_state": {"method": "r²SCAN+U", "program": "dft", "energy_above_hull_meV_per_atom": 0, "magnetic_order": "antiferromagnetic"}, "run_times": {"this_property": ["HSE06 single point (34 atoms, 8 k-points, spin-polarised): 83 s on 16 vCPUs (Intel Xeon).", "HSE06 DFPT permittivity and Born charges with their ground state (34 atoms, 8 k-points, further k-points of its own for the field's response, spin-polarised): 13 min on 32 vCPUs (Intel Xeon).", "Together these used 7.2 vCPU-hours."]}}